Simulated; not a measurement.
{"formula": "CoSbS3", "space_group": "Pnma", "property": "doping limits", "method": {"name": "r²SCAN supercells of the charged native defects, at one k-point, corrected for their size, and set against HSE06's band edges", "program": "VASP 6.6.1, with our DFT code for the band edges and the permittivity, and pydefect 0.10.1 for the correction", "known_error": "Where two crystals' limits differed by 0.75 eV or more, the one with the lower value had reached the higher measured carrier density in 26 of 26 p-type pairs, mostly against three oxides, and 36 of 47 n-type ones, and in wide gaps the limits can be too hopeful by 0.7 eV or more."}, "notes": ["A limit is the Fermi level at which the first of these native defects costs nothing, and says nothing of whether a dopant dissolves or is shallow."], "caution": "The crystal's structure or ground state is in some doubt; see the notes after the results.", "structure": {"cell": {"a": 8.502, "b": 3.537, "c": 12.551}, "sites": [["Co", "4c", 0.1565, 0.25, 0.0463], ["Sb", "4c", 0.0191, 0.25, 0.6653], ["S", "4c", 0.1831, 0.25, 0.4925], ["S", "4c", 0.2813, 0.25, 0.2067], ["S", "4c", 0.4991, 0.25, 0.5969]], "relaxed_in": "r²SCAN", "starting_structure": "a calculated one from the Alexandria database"}, "values": {"host_band_gap_eV": 1.05, "p_type_limit_above_valence_band_eV": 0.2, "n_type_limit_below_conduction_band_eV": 0.15, "growth_for_these_limits": "the only one that competing phases leave", "are_only_lower_bounds": true}, "ground_state": {"method": "r²SCAN", "program": "our DFT code", "energy_above_hull_meV_per_atom": 36, "magnetic_order": "none"}, "notes_on_the_results": {"notes": ["The limits are from vacancies of Co, Sb and S; interstitial Co, Sb and S; the antisites S on Co, S on Sb, Co on S, Sb on Co and Sb on S. Net charges are in brackets, with any spin. With its electrons paired, each is taken at its usual charges, or, if it has none, at growing charges of both signs, up to one that is too great for it, and beyond 4 only as far as its ions' full charges lead. Unpaired electrons are tried where one of those states has a level for them. A listed state needn't be the defect's stable one anywhere in the gap, and at a high charge may include carriers that the host traps beside it. High spins are tried on an added Co atom, but seldom on those around a defect. The supercell has 80 atoms, and its images lie 11.1 Å apart. There, at one mean-value k-point, away from Γ, VASP relaxed 92 defect structures with PBEsol, and then, with r²SCAN, each defect's best at each charge that it held. A relaxation stops, often at its first step in the second functional, once it is predicted to gain under 4 meV more in the first or 8 meV in the second, and that gain is counted. One that runs out of steps may have up to 50 meV left. The size correction (after Kumagai and Oba) uses a static permittivity of 19 to 62 by axis.", "Aligned by the mean electrostatic potential, HSE06's valence-band top lies 0.39 eV below r²SCAN's, and its conduction-band bottom 0.20 eV above r²SCAN's, whose gap is 0.46 eV with the supercell's settings. These values leave out spin–orbit coupling, which hardly changes the ground state's gap. HSE06 may make the gap of a non-magnetic compound of Co far too wide, as it does that of pyrite, FeS₂, by over 1 eV, and the limits then too deep. The chemical potentials are bounded by the crystal's competing phases, calculated in our DFT code with r²SCAN at 0 K. Any lower form of its own formula is ignored. These energies put the crystal 36 meV per atom above its competing phases of other formulas, so it is taken as level with them, which narrows the chemical potentials' range or fixes them.", "p-type limit: 0.20 eV, counted from the valence-band top into the gap. With the Fermi level there, Sb on Co (2+) costs nothing. By HSE06's edges that is too near the edge to tell whether p-type doping is hindered. This is with chemical potentials, counted from the elements at 0 K, of −1.02 eV for Co, −0.49 eV for Sb and −0.18 eV for S, in equilibrium with solid CoS₂ from the Materials Project, solid Co₃S₄ from the Materials Project and solid Sb₂S₃ from the Materials Project.", "In that growth, with the Fermi level at the valence-band top, the formation energies, in the order in which the donors would pin it, are −0.39 eV for Sb on Co (2+), 0.19 eV for Sb on Co (+, spin 1/2), 0.68 eV for interstitial Co (3+), 0.47 eV for interstitial Co (2+, spin 3/2), 0.82 eV for the S vacancy (2+), 1.44 eV for interstitial Sb (3+), 0.78 eV for interstitial Co (+, spin 1), 1.10 eV for the S vacancy (+, spin 1/2), 1.24 eV for S on Sb (+), 2.54 eV for Co on S (2+, spin 1/2), 1.34 eV for S on Co (+) and 2.24 eV for Co on S (+, spin 1). Where a defect costs more at a greater charge, by these energies it never takes that charge with the Fermi level in the gap. Sb on Co (2+) has 6 S at 2.48 to 2.58 Å, where Co had 6 S at 2.24 to 2.33 Å.", "n-type limit: 0.15 eV, counted from the conduction-band bottom into the gap. With the Fermi level there, the Sb vacancy (3−) costs nothing. By HSE06's edges that is too near the edge to tell whether n-type doping is hindered. This is in the same growth.", "In that growth, with the Fermi level at the conduction-band bottom, the formation energies, in the order in which the acceptors would pin it, are −0.45 eV for the Sb vacancy (3−), −0.02 eV for the Sb vacancy (2−, spin 1/2), 0.21 eV for the Co vacancy (3−), 2.48 eV for Co on S (3−), 0.96 eV for the S vacancy (−, spin 1/2), 2.52 eV for Co on S (2−, spin 1/2), 1.42 eV for Sb on S (−), 2.94 eV for interstitial S (2−), 1.65 eV for S on Co (−), 2.63 eV for Co on S (−, spin 1) and 3.17 eV for interstitial S (−, spin 1/2). Around the Sb vacancy (3−), its 4 nearest S (at first 2.51 to 2.99 Å away) move by under 0.05 Å on average.", "Interstitial Sb (5+), interstitial Sb (4+), S on Co (3+), S on Co (2+), Co on S (3+) and the Co vacancy (2−) are left out, since each doesn't hold that charge here, and takes electrons from the valence band or from distant atoms. The S vacancy (2−), S on Co (3−) and S on Co (2−) are left out, since each doesn't hold that charge here, and gives electrons to the conduction band or to distant atoms. Whether a defect holds a charge was tested only in PBEsol or r²SCAN, so a state that is left out might be held with the Fermi level between r²SCAN's band edge and HSE06's. Both limits lie beyond r²SCAN's own band edges, so such a state could pin the Fermi level sooner. Co on Sb wasn't calculated, being neutral at the ions' usual charges. But such an added ion may take another charge, so a limit may be too hopeful. A hole or an electron in a wide orbital that is made of a band's own states is taken to move with that band's edge from r²SCAN to HSE06. The formation energies above include that change, which is 0.39 eV for Co on S (2+, spin 1/2) and 0.20 eV for interstitial S (−, spin 1/2).", "The remaining notes are on the crystal's structure and ground state.", "In r²SCAN, a gap as narrow as this crystal's is often half the real one, or less."]}, "run_times": {"this_property": ["Our DFT code, r²SCAN single point (20 atoms, 32 k-points): 16 s on 4 vCPUs (Intel Xeon).", "Our DFT code, r²SCAN single point (20 atoms, 165 k-points): 17 s on 16 vCPUs (Intel Xeon).", "Our DFT code, HSE06 single point with band energies (20 atoms, 48 k-points, bands at 5 k-points): 94 s on 32 vCPUs (AMD EPYC).", "Our DFT code, r²SCAN single point with band energies (20 atoms, 64 k-points, bands at 4 k-points): 33 s on 4 vCPUs (Intel Xeon).", "Our DFT code, r²SCAN DFPT Γ-point phonons, permittivity and Born charges with their ground state (20 atoms, 60 k-points, further k-points of its own for the field's response): 5.7 min on 16 vCPUs (Intel Xeon).", "Our DFT code, r²SCAN DFPT Γ-point phonons with their ground state (20 atoms, 240 k-points): 4.7 min on 16 vCPUs (Intel Xeon).", "pydefect, finite-size charge corrections, 123 runs: 2 to 7 s each on 4 vCPUs, summing to 5.2 min.", "Its runs, timed or not, include those on the perfect crystal, and any on an element, but not those behind its hull of competing phases."]}}